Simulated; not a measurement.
{"formula": "Y6WO12", "space_group": "R-3", "property": "vacancy", "of": {"defect": "Y vacancy", "charge": 0}, "method": {"name": "r²SCAN supercell, relaxed in a fixed cell", "program": "dft", "known_error": "In 25 pure metals the vacancy's energy was 0.3 eV from the measured one on average and up to 1.1 eV off, and five vacancies other than O's in compounds with a gap were 0.2 to 1.1 eV too low; no alloy or metallic compound was checked, and of magnetic compounds only two oxides, whose O vacancies were 0.3 and 0.9 eV too high."}, "notes": ["It is in a supercell of 114 atoms that repeats every 11.7 Å.", "In the compound the chemical potential of Y is at most its element's, and wherever it is lower, the vacancy costs less by as much.", "Only the neutral defect was calculated, though in a crystal with a gap a charged one may cost less.", "The values leave out spin–orbit coupling.", "The remaining notes are on the crystal's structure and ground state.", "In a wide-gap oxide of Ti, V, Nb, Ta, Mo or W, the gap in r²SCAN is typically 0 to 15% below the measured edge of absorption, by our tests."], "caution": "Some of these results are doubtful; see the notes after them.", "values": {"formation_energy_with_its_atom_put_in_its_element_eV": 13.26, "the_same_with_no_atom_moved_eV": 15.51, "element_as": "hcp Y (space group P6_3/mmc, ferromagnetic in r²SCAN, unlike the real metal; the moments lower that metal by about 40 meV per Y atom)", "change_of_net_moment_muB": 1.0}, "structure": {"cell": {"a": 9.762, "c": 9.324}, "sites": [["Y", "18f", 0.0419, 0.2545, 0.6439], ["W", "3a", 0, 0, 0], ["O", "18f", 0.0318, 0.2234, 0.4002], ["O", "18f", 0.0374, 0.1824, 0.8878]], "relaxed_in": "r²SCAN", "starting_structure": "a measured one from the Crystallography Open Database"}, "ground_state": {"method": "r²SCAN", "program": "dft", "energy_above_hull_meV_per_atom": 0, "magnetic_order": "none"}, "notes_on_the_results": {"notes": ["Relaxing moves the nearest atoms: 6 O by between 0.69 Å inwards and 0.33 Å outwards. That counts only the distance from the site, and the whole move is up to 1.15 Å. The distances that shorten by 0.4 Å or more, to under 3.6 Å, are 1 O–O from 2.76 to 1.33 Å, 1 O–Y from 4.41 to 3.35 Å, 1 O–Y from 4.38 to 3.53 Å, 1 O–O from 3.65 to 3.06 Å and 1 O–O from 3.79 to 3.10 Å.", "The crystal's gap in r²SCAN is 3.49 eV, and the vacancy leaves 2.0 electrons in it, about 0.4 eV above the valence band, and 1.0 empty states in it, about 1.1 eV above the valence band. Further filled levels lie up to about 0.1 eV above the valence band.", "Many real oxides, nitrides and halides trap a hole on one or two anions beside a cation's vacancy, and a functional without exact exchange tends to spread it. So such a vacancy's empty levels may lie much deeper in the gap, and nothing here shows that it is a shallow acceptor.", "A learned potential (PET-OMat) gave DFT its first guess. It also pushed the atoms around this vacancy to look for other minima, and the lowest that it reached in that way led DFT to the form that counts. Such a search can miss a still lower one. Four further starting structures for DFT had a new bond between two of the vacancy's anions. Those gave no clearly lower form. Also relaxed: the same site from a starting structure with bonded anions, 0.34 eV higher (its largest move is O's 0.93 Å, its shortest new contact is O–O at 1.34 Å and its highest filled level lies about 0.4 eV above the valence band); the same site from a starting structure with bonded anions, 0.64 eV higher (its largest move is O's 1.22 Å and its shortest new contact is O–O at 1.35 Å); the same site from its first guess, 0.83 eV higher (its largest move is O's 0.28 Å); the same site from a starting structure with bonded anions, 2.12 eV higher."]}, "run_times": {"this_property": ["The learned potential PET-OMat, relaxations of a supercell with a vacancy (113 atoms, 1 defect position): 1.8 min on 16 vCPUs (Intel Xeon).", "r²SCAN relaxation in a fixed cell, 13 runs (4 k-points): from 61 s (114 atoms, 6 steps) to 3.4 min (113 atoms, spin-polarised, 15 steps) on 16 vCPUs (AMD EPYC), summing to 24 min.", "r²SCAN single point, 14 runs (113 atoms, spin-polarised): from 49 s (4 k-points) to 2.4 min (12 k-points) on 16 vCPUs (AMD EPYC), summing to 16 min.", "r²SCAN single point, 2 runs (19 atoms): 5 s (24 k-points) and 12 s (72 k-points) on 4 vCPUs.", "Together these used 11 vCPU-hours.", "Its runs, timed or not, include those on the perfect crystal, but not any shared ones behind its element's energy."]}}